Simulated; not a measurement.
{"formula": "Ca2VN3", "space_group": "Cmc2_1", "property": "spin–orbit splittings at the band edges", "method": {"name": "r²SCAN with spin–orbit coupling", "program": "dft", "known_error": "In our tests on 11 semiconductors with no atom heavier than tellurium, r²SCAN's split-off energies were typically 5% under the measured ones (in Carrier and Wei, arXiv:cond-mat/0403409), while its gaps are usually too narrow, and its spin splittings have had only one test against measurement (Sakano et al., arXiv:1205.3005)."}, "notes": ["The bands, and so the gap, were made self-consistent with spin–orbit coupling, with no atom moved.", "Coordinates of k are in the reciprocal axes of the conventional cell.", "The remaining notes are on the crystal's structure and ground state.", "The gap in r²SCAN is typically 20 to 30% too narrow, by our tests."], "caution": "The crystal's structure or ground state is in some doubt; see the notes after the results.", "values": {"r²SCAN_gap_without_the_coupling_eV": 2.11, "r²SCAN_gap_with_the_coupling_eV": 2.1, "valence_top_at": "near k = (0, 0.56, 0)", "conduction_bottom_at": "near k = (1, 0.06, 0)", "valence_spin_splitting_meV": 8, "conduction_spin_splitting_meV": 6, "conduction_spin_splitting_coefficient_α_eV_Å": 0.05}, "structure": {"cell": {"a": 10.998, "b": 6.389, "c": 5.137}, "sites": [["Ca", "8b", 0.1598, 0.1748, 0], ["V", "4a", 0, 0.342, 0.4656], ["N", "4a", 0, 0.3947, 0.1184], ["N", "8b", 0.1363, 0.1962, 0.5207]], "relaxed_in": "r²SCAN", "starting_structure": "a guess, made by putting other elements into another crystal's structure, and relaxing or resizing it with learned potentials"}, "ground_state": {"method": "r²SCAN", "program": "dft", "energy_above_hull_meV_per_atom": 50, "magnetic_order": "none"}, "notes_on_the_results": {"notes": ["Without the coupling, neither edge is a threefold level that lies clear of the other bands, so no split-off energy is given.", "Spins at the valence edge: the band's two branches lie 8.0 meV apart. The edge is a valley away from the k-points at which time reversal makes them meet, so it has no linear coefficient. Of such points the band comes nearest to the edge at the zone-boundary point k = (0.5, 0.5, 0), 64 meV lower, near which its branches part by 2αk, with α of 0.07 eV Å along [1 −2 0] and next to nothing across it.", "Spins at the conduction edge: the band's two branches lie 5.6 meV apart. The edge lies 0.055 Å⁻¹ from the zone-boundary point k = (1, 0, 0), where time reversal makes them meet, and under 1 meV lower than the band there. Near that point they part by 2αk, with a linear coefficient α of 0.05 eV Å along [0 1 0] and next to nothing across it. The spins keep mostly to one axis, along [1 0 0]. Their component along it makes up 98% of their squared length, with each direction of k weighted by its splitting squared. Rashba's pattern makes up 37% of the spins' squared length, with the same weights.", "The remaining notes are on the crystal's structure and ground state.", "The crystal lies 50 meV per atom above another structure of this formula, a measured one (COD 8100807) in space group C2/c."]}, "run_times": {"this_property": ["r²SCAN+SOC single point with band energies (12 atoms, 75 k-points, with a search for the band edges over many further k-points): 34 s on 16 vCPUs (Intel Xeon)."]}}